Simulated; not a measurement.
{"formula": "LaAgAl2Si", "space_group": "I4mm", "property": "electric field gradients and quadrupole couplings", "method": {"name": "r²SCAN", "program": "dft", "known_error": "In our tests on 74 crystals, 83 quadrupole couplings of various elements lay typically 10% from the measured ones, and within 25% four times in five, though small ones can be far off."}, "notes": ["The gradients are for atoms at rest. Vzz is the tensor's principal value of largest size. A coupling is the size of eQVzz/h, for the isotope's tabulated quadrupole moment Q (Stone, IAEA, INDC(NDS)-0833, 2021)."], "caution": "Some of these results are doubtful; see the notes after them.", "values": {"sites": {"La": {"Vzz_1e21_V_per_m2": 5.29, "asymmetry": 0.0, "isotope": "139La", "quadrupole_coupling_size_MHz": 26.3, "highest_NQR_line_MHz": 5.64}, "Ag": {"Vzz_1e21_V_per_m2": -0.41, "asymmetry": 0.0}, "Al": {"Vzz_1e21_V_per_m2": 1.88, "asymmetry": 0.68, "Vzz_axis": "at right angles to c", "isotope": "27Al", "quadrupole_coupling_size_MHz": 6.67, "highest_NQR_line_MHz": 1.86}, "Si": {"Vzz_1e21_V_per_m2": -0.46, "asymmetry": 0.0}}}, "structure": {"cell": {"a": 4.299, "c": 10.912}, "sites": [["La", "2a", 0, 0, 0], ["Ag", "2a", 0, 0, 0.3686], ["Al", "4b", 0, 0.5, 0.2383], ["Si", "2a", 0, 0, 0.5986]], "relaxed_in": "r²SCAN", "starting_structure": "a guess, made by putting other elements into another crystal's structure, and relaxing or resizing it with learned potentials"}, "ground_state": {"method": "r²SCAN", "program": "dft", "energy_above_hull_meV_per_atom": 0, "magnetic_order": "none"}, "notes_on_the_results": {"notes": ["By Löwdin's projections, Al's p orbital along the axis of Vzz holds 0.62 electrons, and the two across it 0.82 each on average. These counts move charge from anions to cations, so they compare only between sites with like neighbours, and to about 0.03 electron. In our tests an imbalance of under 0.2 electron followed the gradient poorly.", "At La, Ag and Si, a coarser mesh of k-points may change the gradient by up to a quarter, or by 0.04 × 10²¹ V/m² where it is small."]}, "run_times": {"this_property": ["r²SCAN single point with electric field gradients, 2 runs (5 atoms): 18 s (1,944 k-points) and 31 s (4,000 k-points) on 4 vCPUs (AMD EPYC).", "r²SCAN single point (5 atoms, 864 k-points): 12 s on 4 vCPUs (AMD EPYC).", "Together these used 4.1 vCPU-minutes."]}}